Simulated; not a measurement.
{"formula": "KAgCrO4", "space_group": "P2_1/m", "property": "refractive index and optical absorption", "method": {"name": "r²SCAN by independent particles, moved to HSE06's gap, without excitons, local fields, phonons or spin–orbit coupling", "program": "dft", "known_error": "In our tests on 54 crystals with direct gaps over 1.2 eV, it missed the refractive index measured below the gap by 3% on average, while Abbe numbers were about a quarter too high, and absorption near the edge was often only half the measured."}, "notes": ["The chromate ion also absorbs light below this gap, by an excitation within the ion, so the gap is no edge of absorption. The onsets and the Abbe number are then too high, and the index too low.", "The onsets share the error of HSE06's gap. We have no test on chromates, and in our tests on 35 oxides of other early transition metals with wide gaps, HSE06 lay 1.0 eV above the measured edge of absorption on average.", "Coordinates of k are in the reciprocal axes of the conventional cell.", "The remaining notes are on the crystal's structure and ground state.", "The gap in r²SCAN is typically 20 to 30% too narrow, by our tests."], "values": {"refractive_index_at_long_wavelengths": 2.01, "electronic_permittivity": 4.03, "refractive_index_at_589_nm": 2.11, "refractive_index_at_589_nm_by_polarisation": {"nearly perpendicular to the ab plane": 1.98, "along b": 2.15, "at 9° from a": 2.2}, "birefringence_at_long_wavelengths": 0.168, "birefringence_at_589_nm": 0.229, "abbe_number": 11, "onset_of_direct_absorption_at_1_per_μm_eV": 3.32, "onset_above_band_gap_eV": 0.26, "onset_of_direct_absorption_at_10_per_μm_eV": 3.37, "direct_absorption_at_589_nm_per_μm": 0, "efficiency_of_an_ideal_solar_cell_0.5_μm_thick_by_direct_absorption_percent": 2.0}, "structure": {"cell": {"a": 5.695, "b": 6.165, "c": 7.09, "beta": 111.92}, "sites": [["K", "2e", 0.1992, 0.25, 0.4595], ["Ag", "2e", 0.4254, 0.25, 0.0501], ["Cr", "2e", 0.7814, 0.25, 0.8381], ["O", "2e", 0.0415, 0.25, 0.787], ["O", "2e", 0.8461, 0.25, 0.0844], ["O", "4f", 0.3909, 0.5335, 0.2623]], "relaxed_in": "r²SCAN", "starting_structure": "a calculated one from the Alexandria database"}, "ground_state": {"method": "r²SCAN", "program": "dft", "energy_above_hull_meV_per_atom": 41, "magnetic_order": "none"}, "notes_on_the_results": {"notes": ["Every transition is moved up by 1.13 eV, which makes the least direct gap 3.32 eV, as in HSE06. The band gap in HSE06 is 3.06 eV, and without phonons nothing is absorbed between the two.", "The transition across r²SCAN's least direct gap, at a point near k = (0.18, 0, −0.51), is weak: its Kane energy 2|p|²/m is 0.10 eV, as a mean over polarisations. No transition at that point up to 3.0 eV higher has a mean Kane energy of 1 eV. But absorption is strong just above that gap, so the transition across the least direct gap doesn't describe the edge.", "Some polarisation reaches 1 per μm at 3.32 eV, and at 3.49 eV all of them do, a spread of 0.17 eV. The first polarisation lies at 15° from a and the last at 40° from c, 87° apart.", "Up to 10 eV, the mean ε₂, smoothed by 0.1 eV, has 5 peaks, of which the lowest in energy and the most prominent are 4.0 at 4.4 eV, 3.6 at 6.0 eV, 5.6 at 8.5 eV and 3.3 at 9.7 eV.", "Sunlight (AM1.5G) offers 1.6 mA/cm² above the band gap of 3.06 eV, of which a film 500 nm thick on a mirror, with no reflection at its front, absorbs 0.8 by direct transitions. With only the radiative loss of a perfect absorber with that gap, a film's efficiency would be 2.0%."]}, "run_times": {"this_property": ["HSE06 single point with band energies (14 atoms, 48 k-points, bands at 6 k-points): 22 s on 16 vCPUs (Intel Xeon).", "r²SCAN single point with independent-particle optics (14 atoms, 72 k-points, 36-point k-mesh for the optics, 124 bands, k·p interpolation between the k-points): 85 s on 4 vCPUs (Intel Xeon).", "r²SCAN single point with independent-particle optics (14 atoms, 72 k-points, 1 k-point for the optics, 32 empty bands): 31 s on 4 vCPUs (Intel Xeon).", "Together these used 14 vCPU-minutes."]}}